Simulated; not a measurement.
{"formula": "CdSnAs2", "space_group": "I-42d", "property": "point defect", "of": {"defect": "C on As's site"}, "method": {"name": "HSE06 supercell at one k-point, with the atoms relaxed from where r²SCAN+rVV10 left them after a search in PBEsol, and corrected for its size, with r²SCAN+rVV10's changes of energy in a larger supercell of 96 atoms", "program": "VASP 6.6.1, with our DFT code for the band gap and the permittivities, and pydefect 0.10.1 for the correction", "known_error": "Only two deep acceptors' levels were checked, which were 0.06 and 0.13 eV deeper than measured; those tests had no larger supercell, no relaxation in the hybrid and no host whose gap r²SCAN closes."}, "notes": ["A shallow level's depth isn't the hybrid's own, since the model takes its mass and permittivity from the study in r²SCAN.", "The values leave out spin–orbit coupling."], "caution": "Some of these results are doubtful; see the notes after them.", "structure": {"cell": {"a": 6.116, "c": 11.964}, "sites": [["Cd", "4a", 0, 0, 0], ["Sn", "4b", 0, 0, 0.5], ["As", "8d", 0.2541, 0.25, 0.125]], "relaxed_in": "r²SCAN+rVV10", "starting_structure": "a calculated one from the Materials Project"}, "values": {"host_band_gap_eV": 0.28, "stable_charges": [0, -1], "transition_levels": [{"charges": "0/-1", "above_valence_band_eV": 0.02, "below_conduction_band_eV": 0.26, "kind": "shallow acceptor"}]}, "ground_state": {"method": "r²SCAN+rVV10", "program": "our DFT code", "energy_above_hull_meV_per_atom": 0, "magnetic_order": "none"}, "notes_on_the_results": {"notes": ["Charges from +1 to −1 were calculated, in a supercell of 48 atoms whose images lie 11.4 Å apart. There, at one mean-value k-point, away from Γ, VASP relaxed 17 defect structures with PBEsol, and then, with r²SCAN+rVV10, the best at each charge that the defect held. A relaxation stops, often at its first step in the second functional, once it is predicted to gain under 4 meV more in the first or 8 meV in the second, and that gain is counted. One that runs out of steps may have up to 50 meV left. The size correction (after Kumagai and Oba) uses a static permittivity of 15.5 to 17.0 by axis, from our DFT code's perturbation theory with r²SCAN. That functional gives this crystal next to no gap, so the permittivity is a rough one, from a coarse k-mesh that avoids the points of high symmetry.", "VASP then relaxed the perfect cell and four of the defect's structures in HSE06, on the same lattice but without dispersion forces. The perfect cell's atoms moved by up to 0.01 Å, which gained 0.01 eV, and the defect's structures were given the same moves beforehand. The valence-band top is the perfect cell's highest level, moved by r²SCAN's step from its k-point to the true top. The gap of 0.28 eV is HSE06's by our DFT code on r²SCAN's structure, plus the 0.01 eV by which relaxing widened it at the cell's k-point.", "With r²SCAN+rVV10, VASP also relaxed the states that are stable or nearly so in a larger supercell, of 96 atoms whose images lie 14.3 Å apart, and corrected them likewise. That changed their energies by −0.04 eV at −1. HSE06 wasn't run in that cell, and its energies at those charges are given the same changes.", "As the Fermi level rises through the gap, the defect's charge goes from 0 to −1. (0/−1) is shallow: no deeper state of its hole was found, and a hydrogen-like model with a calculated band mass of 0.36 free-electron masses binds it by roughly 0.019 eV. No positive state was found to be stable in the gap (though the crossing (+1/−1) lies only 0.33 eV inside the valence band).", "Counting from the valence-band top, the study from r²SCAN+rVV10's energies, in HSE06's gap of 0.27 eV on r²SCAN's structure, has (0/−1) shallow, about 0.019 eV from the valence-band top by a hydrogen-like model.", "At a charge of −1, it has 2 Sn at 2.17 Å and 2 Cd at 2.27 Å, where As had 2 Sn at 2.61 Å and 2 Cd at 2.65 Å.", "At a charge of +1 it can rearrange, but the best such structure that was found misses being stable by 0.67 eV where it comes nearest: it has 1 As at 2.04 Å, 2 Sn at 2.21 Å and 1 Cd at 2.28 Å, where As had 2 Sn at 2.61 Å and 2 Cd at 2.65 Å (of which 1 Cd is now 4.33 Å away), and lies 1.3 Å off the site, and one As atom has moved 1.2 Å towards the defect's site.", "The defect's own relaxation in HSE06 gained 0.01 eV at +1, 0.01 eV at 0 and 0.00 eV at −1.", "These further numbers aren't settled. Another state at a charge of 0 isn't counted, since some of the charge is in a band. If it is counted, then by HSE06's own states, at +1, 0 and −1, (0/−1) lies 0.04 eV inside the valence band. The energy of so spread a hole depends on the cell. At its one k-point, the perfect crystal's highest filled level lies 0.25 eV below the valence-band top, and the hole gains up to 0.10 eV by exchange with itself.", "With so narrow a gap in r²SCAN the bands are far from parabolic, so the band mass is rough, and so is a shallow level's depth. Only the nearest neighbours are listed, so longer bonds may be left out.", "In r²SCAN+rVV10 the crystal's bands meet or nearly do, so its step to the valence-band top is rough.", "The remaining notes are on the crystal's structure and ground state.", "The ground state's bands, in r²SCAN+rVV10, touch or overlap only slightly, and that functional can close a real gap."]}, "run_times": {"this_property": ["Our DFT code, r²SCAN single point, 2 runs (8 atoms): 5 s (75 k-points) and 12 s (432 k-points) on 4 vCPUs (AMD EPYC).", "Our DFT code, r²SCAN single point with band energies, 2 runs (8 atoms, 200 k-points): 11 s (bands at 112 k-points) and 23 s (bands at 301 k-points) on 16 vCPUs (Intel Xeon).", "Our DFT code, r²SCAN single point with band energies, 3 runs (8 atoms): from 7 s (75 k-points, bands at 4 k-points) to 15 s (200 k-points, bands at 15 k-points) on 4 vCPUs (AMD EPYC), summing to 31 s.", "Our DFT code, HSE06 single point (8 atoms, 75 k-points): 20 s on 16 vCPUs (AMD EPYC).", "Our DFT code, HSE06 single point with band energies, 3 runs (8 atoms, 75 k-points, bands at 3 k-points): 41 to 86 s each on 16 vCPUs, summing to 3.5 min.", "Our DFT code, r²SCAN DFPT permittivity and Born charges with their ground state (8 atoms, 32 k-points): 4.8 min on 4 vCPUs (AMD EPYC).", "Our DFT code, r²SCAN DFPT Γ-point phonons with their ground state (8 atoms, 32 k-points): 13 min on 4 vCPUs (AMD EPYC).", "pydefect, finite-size charge corrections, 18 runs: 2 to 3 s each on 4 vCPUs, summing to 40 s.", "Its runs, timed or not, include those on the perfect crystal, and the semilocal search for the defect's structures."]}}